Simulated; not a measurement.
{"formula": "Sc2RhAl", "space_group": "P4/mmm", "property": "orbital make-up of the electronic states", "method": {"name": "r²SCAN, with Löwdin's projections of the states", "program": "our DFT code", "known_error": "In our tests on 61 crystals, our DFT code and VASP agreed within 0.05 eV on a centre and 1 point on a share nine times in ten, but another choice of orbitals often changes a share by 10 to 60% of itself, and typically moves a centre by 0.1 eV, or by 0.3 for an early metal's d and 0.7 for a metal's p."}, "notes": ["Our DFT code projects the states on free atoms' orbitals, made orthogonal by Löwdin's method, and our own script averages over energy, so counts and shares are approximate.", "A shell's centre is the mean energy of the middle 80% of its filled states, over all its element's atoms, and its marks are the means around their 10% and 90% points. Its count includes its share of the bonds, so a formally empty shell has one too.", "Energies are from the Fermi level, and states are counted down to −12 eV, or −17 for Sc 3d and Al 3p. A shell may have gaps between its marks, so its centre is a mean and needn't be a level. Weight in a distant band can pull a mark far out, and the centre too.", "Densities of states are of both spins, and are converged to about 5%, except beside narrow peaks and in dips. Those at the Fermi level are averaged over about 0.1 eV, so beside a steep edge they take in its tail.", "The rest of the states lies in shells that aren't named, such as most elements' outer s, or in no orbital, as between the atoms. Most metals' empty p shells aren't projected on, so their neighbours' counts and shares take in part of that weight.", "The d shell of Sc is wide enough to take in part of the neighbours' states, so its weight in the filled states and at the Fermi level can be too high."], "values": {"filled_shells": {"Sc 3d": {"electrons_per_atom": 1.8, "centre_eV": -2.23, "lower_mark_eV": -4.3, "upper_mark_eV": -0.4}, "Rh 4d": {"electrons_per_atom": 8.4, "centre_eV": -2.9, "lower_mark_eV": -3.9, "upper_mark_eV": -1.8}, "Al 3p": {"electrons_per_atom": 2.5, "centre_eV": -2.52, "lower_mark_eV": -5.4, "upper_mark_eV": -0.7}}, "states_at_the_fermi_level_per_eV_per_atom": 0.55, "mean_states_per_eV_per_atom_in_ranges_from_the_fermi_level": {"−1.5 to 0 eV": 0.51, "−0.3 to 0 eV": 0.53, "0 to 0.3 eV": 0.48, "0 to 1.5 eV": 0.87}, "shares_at_the_fermi_level_percent": {"Sc 3d": 48, "Rh 4d": 28, "Al 3p": 10, "the rest": 13}, "states_at_the_fermi_level_per_eV_per_atom_of_its_element": {"Sc 3d": 0.54, "Rh 4d": 0.62, "Al 3p": 0.23}}, "structure": {"cell": {"a": 3.299, "c": 6.598}, "sites": [["Sc", "2g", 0, 0, 0.2334], ["Rh", "1c", 0.5, 0.5, 0], ["Al", "1d", 0.5, 0.5, 0.5]], "relaxed_in": "r²SCAN", "starting_structure": "a calculated one from the Alexandria database"}, "ground_state": {"method": "r²SCAN", "program": "our DFT code", "energy_above_hull_meV_per_atom": 30, "magnetic_order": "none"}, "notes_on_the_results": {"notes": ["Within 1.5 eV of the Fermi level the density of states, per eV and atom and averaged over about 0.1 eV, is highest (1.37) at +1.20 eV. Within 1.5 eV of the Fermi level it is lowest (0.35) at −0.50 eV."]}, "run_times": {"this_property": ["Our DFT code, r²SCAN single point with density of states (4 atoms, 726 k-points, 4,000-point k-mesh for the density of states): 17 s on 4 vCPUs (AMD EPYC)."]}}